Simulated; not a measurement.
{"formula": "TaOsTe4", "space_group": "Pmn2_1", "property": "relaxed structure and formation energy", "method": {"name": "r²SCAN+rVV10", "program": "dft", "known_error": "On layered crystals in our tests, it missed measured formation enthalpies by 0.08 eV per atom and volumes by 1.9% on average. Its competing phases and elements may have used any of our builds. Put on one zero, their energies agreed within 0.13 meV per atom in nine of ten, but about one magnetic run in fifty ended in another state."}, "notes": ["The values with spin–orbit coupling rest on a further run, with no atom moved. All the others leave it out.", "The hull is built from a list of measured and predicted phases of these elements, in the same method. Most of those were relaxed by a learned potential and then loosely by DFT, which in a few left the potential's cell as it was.", "In our tests the cohesive energies of 22 transition metals missed by 0.4 eV per atom on average, and a compound carries its elements' errors in proportion.", "The states at the Fermi level are averaged over about 0.1 eV.", "A label such as Os1 counts that element's sites, in the structure's order.", "The formation energy is relative to hcp Os, bcc Ta and trigonal Te.", "Our list of phases has no other structure of this formula, so none was compared."], "structure": {"cell": {"a": 3.766, "b": 12.397, "c": 13.428}, "sites": [["Os", "2a", 0, 0.0362, 0], ["Os", "2a", 0, 0.2709, 0.4857], ["Ta", "2a", 0, 0.5514, 0.0034], ["Ta", "2a", 0, 0.784, 0.4863], ["Te", "2a", 0, 0.0727, 0.3944], ["Te", "2a", 0, 0.1689, 0.8427], ["Te", "2a", 0, 0.3397, 0.1014], ["Te", "2a", 0, 0.4004, 0.6468], ["Te", "2a", 0, 0.5727, 0.3918], ["Te", "2a", 0, 0.6889, 0.8487], ["Te", "2a", 0, 0.8382, 0.0898], ["Te", "2a", 0, 0.9253, 0.6369]], "relaxed_in": "r²SCAN+rVV10", "before_relaxation": {"source": "a calculated one from the Materials Project", "space_group": "Pmn2_1", "cell": {"a": 3.773, "b": 12.568, "c": 13.757}, "sites": [["Os", "2a", 0, 0.0459, 0], ["Os", "2a", 0, 0.2639, 0.4859], ["Ta", "2a", 0, 0.5596, 0.0028], ["Ta", "2a", 0, 0.7761, 0.4864], ["Te", "2a", 0, 0.0649, 0.3972], ["Te", "2a", 0, 0.1764, 0.8449], ["Te", "2a", 0, 0.349, 0.0988], ["Te", "2a", 0, 0.3925, 0.644], ["Te", "2a", 0, 0.5656, 0.3932], ["Te", "2a", 0, 0.6967, 0.8509], ["Te", "2a", 0, 0.8474, 0.0876], ["Te", "2a", 0, 0.9166, 0.6346]]}}, "values": {"formation_energy_eV_per_atom": -0.284, "energy_above_hull_meV_per_atom": 7, "cohesive_energy_eV_per_atom": 4.78, "band_gap_eV": 0.0, "states_at_fermi_level_per_eV_per_atom": 0.36, "unenhanced_sommerfeld_coefficient_mJ_per_K2_per_mol_of_atoms": 0.84, "density_g_per_cm3": 9.34, "volume_Å3_per_atom": 26.12, "magnetic_order": "none", "formation_energy_with_spin_orbit_eV_per_atom": -0.278, "band_gap_with_spin_orbit_eV": 0.0, "states_at_fermi_level_with_spin_orbit_per_eV_per_atom": 0.38, "dimensions_of_bonding": 2, "is_polar": true, "nearest_neighbours_Å": {"Os–Te": 2.67, "Ta–Te": 2.68}, "neighbours": {"Os1 and Os2": "6 Te at 2.67 to 2.75 Å and 2 Ta at 2.91 to 2.92 Å [OsTe₆ octahedron, angles 77 to 116°]", "Ta1 and Ta2": "6 Te at 2.68 to 2.94 Å and 2 Os at 2.91 to 2.92 Å [TaTe₆ octahedron, angles 76 to 114°; 1 more Te at 3.74 to 3.79 Å]", "Te1 and Te7": "3 Os at 2.71 to 2.75 Å", "Te2 and Te4": "1 Os at 2.68 to 2.69 Å and 2 Ta at 2.76 Å", "Te3 and Te5": "3 Ta at 2.86 to 2.94 Å", "Te6 and Te8": "2 Os at 2.67 to 2.68 Å and 1 Ta at 2.68 to 2.69 Å"}, "shortest_distances_of_other_pairs_Å": {"Os–Os": 3.77, "Ta–Ta": 3.77}, "lowest_mixture_of_other_formulas": [{"formula": "TaTe2", "space_group": "C2/m", "share_of_atoms": 0.5, "formation_energy_eV_per_atom": -0.428, "structure_is_from": "the Materials Project"}, {"formula": "OsTe2", "space_group": "Pnnm", "share_of_atoms": 0.5, "formation_energy_eV_per_atom": -0.153, "structure_is_by_analogy": true}], "energy_above_that_mixture_meV_per_atom": 7}, "notes_on_the_results": {"notes": ["DFT reaches this structure both by itself and after a learned potential has taken the relaxation's first steps. No distortion of lower symmetry was looked for, except any that an order of spins or orbitals brings, so the crystal may be unstable against one.", "Through its 6 Te, each Os shares edges with 4 Os and 2 Ta. Through its 6 Te, each Ta shares edges with 2 Os and 4 Ta.", "The strongest bonds, judged by their lengths, form layers, and the shortest contact between those is Te–Te at 3.81 Å.", "The OsTe₂ in the mixture lies 3 meV per atom below a measured form, which is in space group Pa-3 (COD 8104490).", "No lower state came from starting with parallel or opposed spins. The first, coarse run had moments, which died in the relaxation."]}, "run_times": {"relaxation_and_ground_state": ["The learned potential PET-MAD, first guess at the structure, which DFT may not use (24 atoms): 15 s on 4 vCPUs (Intel Xeon).", "r²SCAN+rVV10 single point, 10 runs (24 atoms): from 29 s (56 k-points, light settings) to 2.5 min (56 k-points, spin-polarised, light settings) on 4 vCPUs, summing to 15 min.", "r²SCAN+rVV10 single point, 2 runs (48 atoms, 36 k-points, spin-polarised, light settings): 6 s each on one H100 GPU.", "r²SCAN+rVV10 relaxation (24 atoms, 56 k-points, spin-polarised, 9 steps): 11 s on one H100 GPU.", "r²SCAN+rVV10 relaxation, 3 runs (24 atoms): from 35 s (24 k-points, 7 steps) to 1.8 min (56 k-points, spin-polarised, 9 steps) on 16 vCPUs, summing to 3.2 min.", "r²SCAN+rVV10 relaxation (24 atoms, 24 k-points, 4 steps): 55 s on 4 vCPUs (Intel Xeon 6975P-C).", "r²SCAN+rVV10 single point with band energies (24 atoms, 108 k-points, bands at 92 k-points): 80 s on 16 vCPUs (Intel Xeon 6975P-C).", "r²SCAN+rVV10 single point with density of states (24 atoms, 32 k-points, 256-point k-mesh for the density of states): 5 s on one H100 GPU.", "r²SCAN+rVV10+SOC single point with density of states (24 atoms, 32 k-points, 256-point k-mesh for the density of states): 3.2 min on 16 vCPUs (AMD EPYC).", "Together these used 3.2 vCPU-hours and 28 s of an H100."]}}